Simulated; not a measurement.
{"formula": "La2Ti2SiO9", "space_group": "C2/m", "property": "lattice thermal conductivity", "of": {"temperature_K": 600}, "method": {"name": "the phonons' Boltzmann equation by relaxation times, with three-phonon and isotope scattering, and wave-like tunnelling between branches, on forces from r²SCAN", "program": "The DFT code and phono3py 4.13, with our own scripts for the force constants", "known_error": "In our tests near 300 K, some in PBEsol, crystals that were too anharmonic for this method or had imaginary modes came out at 0.3 to 4 times the measured value."}, "notes": ["An element's sites are numbered in the order in which the structure lists them.", "Wavevectors q are in the reciprocal axes of the conventional cell.", "The remaining notes are on the crystal's structure and ground state.", "In a wide-gap oxide of Ti, V, Nb, Ta, Mo or W, the gap in r²SCAN is typically 0 to 15% below the measured edge of absorption, by our tests."], "caution": "Some of these results are doubtful; see the notes after them.", "values": {"conductivity_W_per_m_K": null}, "structure": {"cell": {"a": 17.025, "b": 5.744, "c": 7.66, "beta": 111.09}, "sites": [["La", "4i", 0.1057, 0, 0.6947], ["La", "4i", 0.2114, 0, 0.3042], ["Ti", "4g", 0, 0.2412, 0], ["Ti", "4i", 0.4187, 0, 0.5523], ["Si", "4i", 0.3382, 0, 0.0208], ["O", "4h", 0, 0.2783, 0.5], ["O", "4i", 0.0242, 0, 0.1779], ["O", "4i", 0.2451, 0, 0.8695], ["O", "4i", 0.3463, 0, 0.2368], ["O", "4i", 0.4726, 0, 0.814], ["O", "8j", 0.1169, 0.2576, 0.0126], ["O", "8j", 0.1605, 0.2604, 0.4819]], "relaxed_in": "r²SCAN", "starting_structure": "a measured one from the Crystallography Open Database"}, "ground_state": {"method": "r²SCAN", "program": "dft", "energy_above_hull_meV_per_atom": 0, "magnetic_order": "none"}, "notes_on_the_results": {"notes": ["The conductivity isn't settled, since the fitted force constants give imaginary phonons, among them a long sound wave of 11i cm⁻¹ at q = (0, 0, 1/12) (in the Brillouin zone of C2/m), moving the atoms mostly along b, with 50% of its kinetic energy on La (27% on La1 and 23% on La2), 29% on O and 17% on Ti, so the crystal may be unstable at 0 K in this method, though the error from the fit or the k-points can be as large in a soft mode.", "With the imaginary modes simply left out, phono3py gives 1.5 W/(m K) at 600 K, as a mean over directions, with principal values from 1.2 to 1.8. That is by relaxation times and tunnelling, and without four-phonon scattering. It may be far off, and counts as no value. In our test in DFT, five real crystals with modes of up to 110i cm⁻¹ came out at 0.3 to 1.9 times their measured conductivities.", "Its harmonic spectrum, by frozen waves, leaves it unsettled whether any mode is imaginary. The lowest came out at 12i cm⁻¹ at q = (0, 0, 1/6)."]}, "run_times": {"this_property": ["Drawing of randomly displaced supercells: 3 s on 4 vCPUs (AMD EPYC).", "r²SCAN single point, 74 runs: from 11 s (112 atoms, 2 k-points) to 50 s (140 atoms, 6 k-points) on 16 vCPUs (AMD EPYC), summing to 28 min.", "r²SCAN DFPT permittivity and Born charges with their ground state (28 atoms, 36 k-points, further k-points of its own for the field's response): 30 s on 16 vCPUs (AMD EPYC).", "phono3py, harmonic phonons, after a fit of force constants to given forces (28 atoms, 210 q-points): 4.5 min on 16 vCPUs (Intel Xeon).", "phono3py, phonon Boltzmann transport by relaxation times with three-phonon scattering, after a fit of force constants to given forces (28 atoms, 210 q-points): 6.9 min on 16 vCPUs (Intel Xeon).", "Together these used 11 vCPU-hours."]}}